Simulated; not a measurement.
{"formula": "Sc3Pd2PtIn3", "space_group": "P-62m", "property": "relaxed structure and formation energy", "method": {"name": "r²SCAN", "program": "dft", "known_error": "On alloys and other crystals with few anions or none in our tests, it missed measured formation enthalpies by 0.05 eV per atom and volumes by 1.5% on average. Its competing phases and elements may have used any of our builds. Put on one zero, their energies agreed within 0.13 meV per atom in nine of ten, but about one magnetic run in fifty ended in another state."}, "notes": ["A learned potential took the relaxation's first steps, and DFT finished it. No distortion of lower symmetry was looked for, except any that an order of spins or orbitals brings, so the crystal may be unstable against one.", "The values with spin–orbit coupling rest on a further run, with no atom moved. All the others leave it out.", "The hull is built from a list of measured and predicted phases of these elements, in the same method. Most of those were relaxed by a learned potential and then loosely by DFT, which in a few left the potential's cell as it was.", "In our tests the cohesive energies of 22 transition metals missed by 0.4 eV per atom on average, and a compound carries its elements' errors in proportion.", "The states at the Fermi level are averaged over about 0.1 eV.", "The formation energy is relative to hcp Sc (ferromagnetic in r²SCAN, unlike the real metal; the moments lower that metal by about 40 meV per Sc atom), fcc Pd (ferromagnetic in r²SCAN, unlike the real metal; the moments lower that metal by about 10 meV per Pd atom), fcc Pt and tetragonal In.", "Our list of phases has no other structure of this formula, so none was compared."], "structure": {"cell": {"a": 7.592, "c": 3.512}, "sites": [["Sc", "3f", 0.3939, 0, 0], ["Pd", "2d", "1/3", "2/3", 0.5], ["Pt", "1a", 0, 0, 0], ["In", "3g", 0.7242, 0, 0.5]], "relaxed_in": "r²SCAN", "before_relaxation": {"source": "a calculated one from the Open Quantum Materials Database", "space_group": "P-62m", "cell": {"a": 7.645, "c": 3.513}, "sites": [["Sc", "3f", 0.3932, 0, 0], ["Pd", "2d", "1/3", "2/3", 0.5], ["Pt", "1a", 0, 0, 0], ["In", "3g", 0.7234, 0, 0.5]]}}, "values": {"formation_energy_eV_per_atom": -0.857, "energy_above_hull_meV_per_atom": 42, "cohesive_energy_eV_per_atom": 4.54, "band_gap_eV": 0.0, "states_at_fermi_level_per_eV_per_atom": 0.84, "unenhanced_sommerfeld_coefficient_mJ_per_K2_per_mol_of_atoms": 1.98, "density_g_per_cm3": 8.4, "volume_Å3_per_atom": 19.48, "magnetic_order": "none", "formation_energy_with_spin_orbit_eV_per_atom": -0.854, "band_gap_with_spin_orbit_eV": 0.0, "states_at_fermi_level_with_spin_orbit_per_eV_per_atom": 0.83, "dimensions_of_bonding": 3, "is_polar": false, "nearest_neighbours_Å": {"Pt–In": 2.73, "Pd–In": 2.78, "Sc–Pd": 2.92}, "neighbours": {"Sc": "4 Pd at 2.92 Å, 1 Pt at 2.99 Å, 6 In (2 at 3.06 and 4 at 3.19 Å) and 2 Sc at 3.51 Å", "Pd": "3 In at 2.78 Å and 6 Sc at 2.92 Å", "Pt": "6 In at 2.73 Å and 3 Sc at 2.99 Å", "In": "2 Pt at 2.73 Å, 2 Pd at 2.78 Å and 6 Sc (2 at 3.06 and 4 at 3.19 Å)"}, "shortest_distances_of_other_pairs_Å": {"Pd–Pd": 3.51, "Pt–Pt": 3.51, "In–In": 3.51}, "lowest_mixture_of_other_formulas": [{"formula": "ScPdIn", "space_group": "P-62m", "share_of_atoms": 0.5, "formation_energy_eV_per_atom": -0.814, "structure_is_by_analogy": true}, {"formula": "Sc3PdPt2In3", "space_group": "P-62m", "share_of_atoms": 0.5, "formation_energy_eV_per_atom": -0.984, "structure_is_from": "OQMD"}], "energy_above_that_mixture_meV_per_atom": 42}, "notes_on_the_results": {"notes": ["No lower state came from starting with parallel or opposed spins."]}, "run_times": {"relaxation_and_ground_state": ["The learned potential PET-MAD, first guess at the structure, which DFT may not use (9 atoms): 11 s on 4 vCPUs (AMD EPYC).", "r²SCAN single point, 12 runs: from 10 s (9 atoms, 250 k-points, light settings) to 46 s (18 atoms, 5×5×5 k-mesh, spin-polarised, light settings) on 4 vCPUs (AMD EPYC), summing to 4.3 min.", "r²SCAN single point, 5 runs (18 atoms, spin-polarised, light settings): from 11 s (5×5×5 k-mesh) to 34 s (180 k-points) on 16 vCPUs (AMD EPYC), summing to 1.8 min.", "r²SCAN relaxation (9 atoms, 275 k-points, 6 steps): 27 s on 4 vCPUs (AMD EPYC).", "r²SCAN relaxation (9 atoms, 686 k-points, 5 steps): 14 s on 16 vCPUs (AMD EPYC).", "r²SCAN single point with band energies (9 atoms, 297 k-points, bands at 140 k-points): 13 s on 16 vCPUs (AMD EPYC).", "r²SCAN single point with density of states (9 atoms, 128 k-points, 1,024-point k-mesh for the density of states): 24 s on 4 vCPUs (AMD EPYC).", "r²SCAN+SOC single point with density of states (9 atoms, 128 k-points, 1,024-point k-mesh for the density of states): 24 s on 16 vCPUs (AMD EPYC).", "Together these used 63 vCPU-minutes."]}}